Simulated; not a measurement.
{"formula": "Rb4As2S5", "space_group": "Cm", "property": "Bader charges", "method": {"name": "r²SCAN+rVV10, with Bader's analysis of the density", "program": "our DFT code", "known_error": "In our tests on over 100 crystals, our DFT code's and VASP's mean charges of an element differed by 0.01 e in the median, and by about 0.3 e at most, in perchlorates, where our DFT code's match a calculation with all the electrons."}, "notes": ["Sites are numbered by element in the order of the structure's list, and are given only where an element's atoms differ by 0.05 e or more.", "A Bader charge is not an oxidation state: in a salt it's usually smaller, and in an alloy it also counts how the atoms share the space.", "Our own script averages the atoms' charges, and gives any maximum of the density on a bond between two like atoms of a non-metal or metalloid to those atoms.", "The remaining notes are on the crystal's structure and ground state.", "The gap in r²SCAN+rVV10 is typically 20 to 30% too narrow, by our tests."], "structure": {"cell": {"a": 10.75, "b": 7.659, "c": 9.071, "beta": 105.29}, "sites": [["Rb", "2a", 0, 0, 0], ["Rb", "2a", 0.1317, 0, 0.5786], ["Rb", "2a", 0.3672, 0, 0.3328], ["Rb", "2a", 0.6913, 0, 0.6218], ["As", "2a", 0.4571, 0, 0.8592], ["As", "2a", 0.7204, 0, 0.2363], ["S", "2a", 0.68, 0, 0.9732], ["S", "4b", 0.1119, 0.2709, 0.2857], ["S", "4b", 0.4373, 0.223, 0.698]], "relaxed_in": "r²SCAN+rVV10", "starting_structure": "a calculated one from the Alexandria database"}, "values": {"mean_charges_e": {"Rb": 0.82, "As": 0.76, "S": -0.96}, "charges_of_unlike_sites_e": {"S1": -0.77, "S2": -1.0, "S3": -1.01}, "mean_basin_volumes_Å3": {"Rb": 28.5, "As": 26.7, "S": 35.8}}, "ground_state": {"method": "r²SCAN+rVV10", "program": "our DFT code", "energy_above_hull_meV_per_atom": 34, "magnetic_order": "none"}, "notes_on_the_results": {"notes": ["The basins leave out 4% of the cell, where the density is under 0.001 electrons per bohr³."]}, "run_times": {"this_property": ["Our DFT code, r²SCAN+rVV10 single point with Bader charges (11 atoms, 128 k-points): 13 s on 16 vCPUs (Intel Xeon)."]}}